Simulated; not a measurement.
{"formula": "Ti3FeAl3Ge2", "space_group": "P-62m", "property": "altermagnetism and spin splitting", "method": {"name": "r²SCAN", "program": "dft", "known_error": "Its classing of a given order agreed with a second analysis for all 137 antiferromagnets in our tests, so it is as sure as the calculated order and structure."}, "notes": ["The remaining notes are on the crystal's structure and ground state.", "r²SCAN puts the magnetic metals Cr, Fe and Co too low in energy beside many of their compounds, so one that has been made can seem unstable, most of all where that element is among its competing phases.", "r²SCAN can give a metal moments that are too large, or that the real one lacks, and can choose the wrong order."], "values": {"is_altermagnet": false, "largest_spin_moment_within_a_sphere_μB": 1.07}, "structure": {"cell": {"a": 6.474, "c": 3.767}, "sites": [["Ti", "3f", 0.3875, 0, 0], ["Fe", "1a", 0, 0, 0], ["Al", "3g", 0.7603, 0, 0.5], ["Ge", "2d", "1/3", "2/3", 0.5]], "relaxed_in": "r²SCAN", "starting_structure": "a calculated one from the Alexandria database"}, "ground_state": {"method": "r²SCAN", "program": "dft", "energy_above_hull_meV_per_atom": 79, "magnetic_order": "antiferromagnetic"}, "notes_on_the_results": {"notes": ["In the calculated order, spins are opposed in all of the Fe–Fe pairs at 3.77 Å. The real crystal's pattern can be another.", "It isn't an altermagnet, since a translation takes one spin's atoms to the other's, which makes the two spins' bands the same at every k-point. None of the orders that were searched is one."]}}